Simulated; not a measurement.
{"formula": "Ba3P4O13", "space_group": "P-1", "property": "phonon spectrum", "method": {"name": "harmonic phonons by finite displacements in r²SCAN", "program": "The DFT code for the forces and phonopy 4.13 for the interpolation, with our own scripts for the force constants and sums", "known_error": "In our tests of r²SCAN on insulators without moments, the highest optical frequency at Γ, without any longitudinal shift, was typically 1.3% from the measured one (91 crystals) and the entropy at 298 K 1.2% (62), with nine in ten within about 6 and 4%, but one soft polar mode was 30% too low."}, "notes": ["The force constants are from frozen waves at 8 distinct wavevectors, on a superlattice that is at least 15 Å across.", "The LO–TO splitting is from Born charges and ε∞ found by perturbation theory with r²SCAN.", "The optical frequencies at Γ are without the shift of the longitudinal modes.", "The sums over the modes are given whether or not the crystal survives to each temperature, and leave out anharmonicity and thermal expansion.", "An instability between the calculated wavevectors could be missed, as could a weak one to a uniform strain.", "The Debye temperature is that of a Debye spectrum with the same mean frequency, and can lie far from the usual one, which rests on the sound waves.", "The dispersion's lines are in the reciprocal axes of the conventional cell, and run from Γ up to the wave that doubles the primitive cell. A point with * is interpolated, which is least sure for the lowest branches, and can make a real mode imaginary. At ζ = 0 the longitudinal modes have their shift for that direction. Only the lowest and the highest modes are listed, and … stands for the rest.", "Wavevectors q are in the reciprocal axes of the conventional cell.", "The remaining notes are on the crystal's structure and ground state.", "The gap in r²SCAN is typically 20 to 30% too narrow, by our tests."], "values": {"has_imaginary_modes": false, "highest_frequency_cm-1": 1265, "optical_frequencies_at_gamma_cm-1": [29, 47, 49, 58, 58, 70, 78, 84, 85, 90, 91, 91, 93, 99, 100, 101, 107, 113, 114, 116, 121, 125, 126, 131, 134, 138, 141, 141, 144, 149, 151, 152, 158, 167, 167, 169, 173, 186, 186, 188, 190, 197, 202, 204, 208, 266, 266, 305, 306, 309, 312, 325, 328, 337, 339, 343, 346, 348, 352, 369, 371, 431, 432, 433, 438, 466, 480, 483, 483, 495, 499, 501, 506, 516, 518, 525, 526, 543, 552, 553, 561, 572, 573, 590, 592, 651, 654, 713, 726, 764, 772, 893, 898, 944, 945, 996, 999, 1010, 1010, 1036, 1045, 1077, 1086, 1089, 1091, 1101, 1103, 1123, 1126, 1139, 1147, 1150, 1164, 1213, 1214, 1221, 1232], "highest_longitudinal_frequency_at_gamma_cm-1": 1265, "frequencies_at_zone_boundary_cm-1": {"q = (0, 1/2, 0)": [25, 33, 42, 44, 56, 61, 65, 66, 71, 74, 77, 77, 86, 89, 92, 94, 95, 98, 107, 110, 111, 114, 116, 118, 121, 122, 132, 132, 134, 137, 147, 148, 149, 151, 161, 162, 169, 171, 174, 176, 181, 186, 186, 197, 199, 201, 217, 219, 247, 248, 309, 310, 322, 322, 325, 328, 330, 339, 341, 343, 347, 348, 375, 377, 426, 429, 431, 434, 468, 476, 485, 494, 499, 502, 510, 514, 520, 530, 531, 543, 544, 550, 562, 562, 574, 575, 588, 589, 648, 655, 721, 727, 759, 772, 898, 921, 948, 949, 999, 1000, 1009, 1010, 1041, 1051, 1079, 1089, 1089, 1101, 1104, 1107, 1124, 1127, 1139, 1146, 1150, 1172, 1210, 1214, 1230, 1242], "q = (0, 0, 1/2)": [28, 29, 37, 40, 49, 56, 61, 63, 69, 75, 76, 78, 87, 92, 93, 95, 97, 98, 102, 105, 112, 118, 118, 122, 128, 130, 130, 136, 138, 142, 143, 144, 149, 154, 157, 158, 168, 169, 171, 176, 180, 187, 193, 199, 199, 202, 210, 212, 266, 269, 304, 307, 311, 312, 324, 326, 336, 338, 346, 348, 349, 351, 370, 370, 431, 434, 436, 436, 476, 478, 483, 484, 498, 498, 502, 503, 516, 517, 526, 527, 546, 551, 553, 561, 571, 575, 592, 592, 653, 654, 724, 728, 768, 770, 894, 898, 946, 947, 999, 1000, 1010, 1010, 1041, 1043, 1085, 1086, 1095, 1095, 1102, 1105, 1123, 1126, 1147, 1147, 1159, 1159, 1215, 1220, 1241, 1243], "q = (1/2, 1/2, 1/2)": [32, 53, 57, 59, 60, 65, 67, 75, 76, 77, 79, 80, 86, 88, 91, 93, 94, 100, 102, 104, 109, 116, 118, 120, 120, 128, 129, 133, 134, 140, 145, 146, 151, 153, 158, 159, 166, 172, 172, 175, 180, 185, 191, 195, 197, 202, 221, 223, 250, 258, 310, 312, 320, 322, 322, 330, 335, 336, 343, 343, 348, 349, 370, 373, 426, 429, 432, 436, 465, 472, 486, 494, 498, 505, 507, 517, 518, 522, 530, 532, 544, 550, 560, 567, 572, 576, 587, 588, 644, 654, 719, 732, 758, 768, 899, 904, 944, 946, 995, 999, 1008, 1010, 1038, 1060, 1083, 1087, 1093, 1097, 1103, 1119, 1128, 1131, 1141, 1146, 1166, 1168, 1209, 1218, 1226, 1239], "q = (1/2, 0, 1/2)": [32, 43, 51, 53, 58, 61, 63, 66, 69, 72, 78, 80, 84, 86, 91, 93, 99, 101, 103, 110, 112, 114, 118, 120, 123, 131, 133, 135, 136, 141, 146, 148, 152, 153, 156, 160, 167, 170, 170, 175, 183, 187, 188, 196, 204, 205, 207, 218, 265, 270, 305, 306, 312, 315, 323, 327, 332, 340, 342, 344, 350, 353, 375, 375, 429, 431, 432, 439, 468, 474, 483, 484, 498, 499, 504, 504, 518, 520, 524, 526, 545, 551, 561, 562, 574, 576, 589, 591, 650, 657, 717, 724, 766, 771, 894, 898, 940, 947, 997, 999, 1008, 1010, 1039, 1053, 1080, 1085, 1093, 1096, 1101, 1119, 1121, 1128, 1143, 1143, 1153, 1198, 1204, 1216, 1226, 1254], "q = (0, 1/2, 1/2)": [35, 40, 52, 55, 56, 59, 62, 70, 72, 78, 80, 81, 83, 89, 91, 94, 95, 96, 102, 106, 107, 110, 115, 120, 121, 126, 126, 128, 132, 136, 148, 148, 154, 156, 158, 160, 166, 169, 174, 180, 183, 186, 191, 194, 201, 202, 221, 221, 246, 249, 308, 309, 321, 322, 324, 327, 334, 337, 342, 344, 348, 348, 374, 376, 427, 427, 433, 433, 473, 474, 489, 490, 498, 500, 510, 517, 522, 523, 538, 540, 546, 550, 559, 562, 575, 577, 588, 588, 649, 652, 721, 728, 761, 767, 900, 919, 945, 960, 998, 999, 1007, 1010, 1041, 1043, 1087, 1087, 1095, 1097, 1102, 1103, 1123, 1128, 1141, 1145, 1170, 1173, 1210, 1212, 1227, 1232], "q = (1/2, 1/2, 0)": [42, 43, 45, 52, 56, 62, 62, 76, 77, 82, 85, 86, 88, 89, 90, 94, 98, 99, 104, 105, 114, 115, 117, 119, 123, 124, 127, 132, 132, 134, 144, 149, 152, 157, 157, 164, 166, 171, 172, 177, 181, 181, 192, 192, 200, 202, 215, 217, 254, 255, 309, 313, 321, 321, 325, 330, 334, 336, 342, 343, 348, 350, 370, 373, 426, 428, 434, 434, 469, 470, 488, 491, 499, 501, 514, 514, 519, 521, 528, 528, 547, 549, 564, 566, 572, 575, 588, 588, 646, 653, 719, 728, 764, 765, 901, 903, 942, 945, 998, 999, 1008, 1010, 1048, 1049, 1092, 1093, 1093, 1094, 1108, 1113, 1127, 1128, 1144, 1147, 1168, 1169, 1207, 1211, 1232, 1233], "q = (1/2, 0, 0)": [42, 44, 48, 50, 56, 56, 60, 63, 66, 72, 81, 82, 86, 88, 96, 98, 100, 101, 106, 107, 110, 114, 116, 120, 123, 128, 129, 135, 139, 143, 145, 146, 153, 154, 157, 159, 167, 167, 181, 182, 183, 185, 191, 196, 198, 199, 206, 212, 266, 267, 306, 307, 312, 312, 326, 327, 334, 340, 344, 345, 349, 350, 375, 375, 430, 430, 435, 436, 472, 474, 483, 484, 498, 499, 503, 506, 518, 519, 525, 525, 548, 549, 559, 560, 573, 576, 590, 590, 651, 655, 714, 722, 769, 769, 896, 897, 941, 943, 998, 999, 1007, 1010, 1046, 1048, 1086, 1088, 1093, 1093, 1108, 1111, 1123, 1126, 1141, 1150, 1162, 1170, 1206, 1208, 1247, 1252]}, "dispersion_cm-1": {"(ζ, 0, 0)": {"ζ = 0": [0, 0, 0, 31, 47, 49, 58, 58, 70, 79, 84, 85, 90, 91, 91, 94, 99, "…", 1164, 1214, 1221, 1232, 1258], "ζ = 1/4*": [27, 33, 34, 46, 52, 55, 60, 66, 67, 75, 79, 83, 84, 89, 91, "…", 1167, 1210, 1213, 1240, 1256], "ζ = 1/2": [42, 44, 48, 50, 56, 56, 60, 63, 66, 72, 81, 82, 86, 88, 96, "…", 1170, 1206, 1208, 1247, 1252]}, "(0, ζ, 0)": {"ζ = 0": [0, 0, 0, 33, 47, 49, 58, 59, 70, 78, 84, 85, 90, 91, 91, 97, 99, "…", 1164, 1214, 1221, 1232, 1240], "ζ = 1/4*": [19, 25, 29, 47, 49, 55, 61, 65, 68, 73, 80, 82, 86, 90, 91, "…", 1168, 1213, 1217, 1231, 1242], "ζ = 1/2": [25, 33, 42, 44, 56, 61, 65, 66, 71, 74, 77, 77, 86, 89, 92, "…", 1172, 1210, 1214, 1230, 1242]}, "(0, 0, ζ)": {"ζ = 0": [0, 0, 0, 33, 47, 49, 58, 58, 70, 78, 84, 85, 90, 91, 91, 95, 99, "…", 1164, 1214, 1221, 1232, 1249], "ζ = 1/4*": [16, 20, 36, 38, 45, 52, 55, 61, 65, 77, 80, 85, 88, 91, 92, "…", 1162, 1214, 1221, 1236, 1247], "ζ = 1/2": [28, 29, 37, 40, 49, 56, 61, 63, 69, 75, 76, 78, 87, 92, 93, "…", 1159, 1215, 1220, 1241, 1243]}}, "density_of_states": {"bin_width_cm-1": 100, "percent_of_modes": [15, 23, 5, 12, 7, 13, 2, 3, 1, 4, 7, 6, 3]}, "mean_frequency_cm-1": 466, "mean_frequency_by_element_cm-1": {"Ba": 97, "P": 634, "O": 499}, "debye_temperature_of_the_mean_frequency_K": 893, "widest_gap_cm-1": 121, "branch_groups": [{"branches": 48, "range_cm-1": [0, 226], "kinetic_energy_percent": {"O": 50, "Ba": 37, "P": 13}}, {"branches": 2, "range_cm-1": [246, 270], "kinetic_energy_percent": {"O": 88, "P": 11}}, {"branches": 12, "range_cm-1": [304, 353], "kinetic_energy_percent": {"O": 90}}, {"branches": 2, "range_cm-1": [369, 377], "kinetic_energy_percent": {"O": 79, "P": 20}}, {"branches": 4, "range_cm-1": [425, 439], "kinetic_energy_percent": {"O": 94}}, {"branches": 18, "range_cm-1": [465, 577], "kinetic_energy_percent": {"O": 75, "P": 25}}, {"branches": 2, "range_cm-1": [587, 593], "kinetic_energy_percent": {"O": 78, "P": 22}}, {"branches": 2, "range_cm-1": [644, 657], "kinetic_energy_percent": {"P": 53, "O": 47}}, {"branches": 2, "range_cm-1": [713, 733], "kinetic_energy_percent": {"O": 51, "P": 49}}, {"branches": 2, "range_cm-1": [758, 772], "kinetic_energy_percent": {"P": 58, "O": 42}}, {"branches": 2, "range_cm-1": [893, 928], "kinetic_energy_percent": {"O": 83, "P": 17}}, {"branches": 2, "range_cm-1": [940, 962], "kinetic_energy_percent": {"O": 80, "P": 20}}, {"branches": 4, "range_cm-1": [995, 1012], "kinetic_energy_percent": {"O": 90, "P": 10}}, {"branches": 2, "range_cm-1": [1036, 1061], "kinetic_energy_percent": {"O": 82, "P": 18}}, {"branches": 16, "range_cm-1": [1077, 1265], "kinetic_energy_percent": {"O": 60, "P": 40}}], "zero_point_energy_meV_per_atom": 86.6, "vibrational_free_energy_meV_per_atom": {"50 K": 86, "100 K": 84, "200 K": 73, "298 K": 55, "600 K": -32, "1000 K": -199}, "vibrational_entropy_J_per_K_mol_atoms": {"50 K": 2.4, "100 K": 6.8, "200 K": 14.4, "298 K": 20.5, "600 K": 34.0, "1000 K": 45.6}, "isochoric_heat_capacity_J_per_K_mol_atoms": {"50 K": 4.3, "100 K": 8.5, "200 K": 13.6, "298 K": 16.8, "600 K": 21.6, "1000 K": 23.5}, "isochoric_specific_heat_at_298_K_J_per_g_K": 0.451, "mean_on_site_force_constant_N_per_m": {"Ba": 98, "P": 1015, "O": 352}, "rms_displacement_along_one_axis_at_298_K_Å": {"Ba": 0.106, "P": 0.091, "O": 0.125}, "rms_displacement_along_one_axis_at_0_K_Å": {"Ba": 0.04, "P": 0.044, "O": 0.064}, "rms_displacement_by_axis_at_298_K_Å": {"Ba": {"a": 0.095, "b": 0.109, "c": 0.108}, "P": {"a": 0.088, "b": 0.088, "c": 0.094}, "O": {"a": 0.126, "b": 0.117, "c": 0.128}}}, "structure": {"cell": {"a": 7.592, "b": 8.655, "c": 10.611, "alpha": 108.08, "beta": 104.58, "gamma": 102.47}, "sites": [["Ba", "1a", 0, 0, 0], ["Ba", "1f", 0.5, 0, 0.5], ["Ba", "2i", 0.1327, 0.221, 0.7287], ["Ba", "2i", 0.3492, 0.7695, 0.7707], ["P", "2i", 0.1626, 0.5413, 0.366], ["P", "2i", 0.1741, 0.2047, 0.3641], ["P", "2i", 0.3418, 0.8191, 0.1453], ["P", "2i", 0.3481, 0.4802, 0.1355], ["O", "2i", 0.0314, 0.8847, 0.7408], ["O", "2i", 0.0383, 0.5155, 0.7338], ["O", "2i", 0.1925, 0.4091, 0.439], ["O", "2i", 0.2021, 0.8363, 0.224], ["O", "2i", 0.2051, 0.1439, 0.4851], ["O", "2i", 0.2153, 0.3074, 0.0318], ["O", "2i", 0.2303, 0.715, 0.483], ["O", "2i", 0.3011, 0.6136, 0.0688], ["O", "2i", 0.3112, 0.5418, 0.283], ["O", "2i", 0.3114, 0.8841, 0.0267], ["O", "2i", 0.3245, 0.2027, 0.2947], ["O", "2i", 0.4421, 0.4983, 0.8221], ["O", "2i", 0.4489, 0.1035, 0.7558]], "relaxed_in": "r²SCAN", "starting_structure": "a measured one from the Crystallography Open Database"}, "ground_state": {"method": "r²SCAN", "program": "dft", "energy_above_hull_meV_per_atom": 1, "magnetic_order": "none"}, "notes_on_the_results": {"notes": ["The zone's boundary is listed only where a wave doubles the cell. The softest mode there has 62% of its kinetic energy on Ba and 34% on O. O moves furthest."]}, "run_times": {"this_property": ["r²SCAN single point, 556 runs: from 11 s (40 atoms, 32 k-points) to 60 s (80 atoms, 16 k-points) on 16 vCPUs (AMD EPYC), summing to 4.7 h.", "r²SCAN DFPT permittivity and Born charges with their ground state (40 atoms, 18 k-points, further k-points of its own for the field's response): 61 s on 16 vCPUs (AMD EPYC).", "phonopy, phonon spectrum and thermal properties from given force constants (40 atoms): 33 s on 4 vCPUs (Intel Xeon).", "phonopy, phonon density of states from given force constants (40 atoms): 10 s on 4 vCPUs (Intel Xeon).", "phonopy, phonon dispersion from given force constants (40 atoms): 3 s on 4 vCPUs (Intel Xeon).", "Together these used 76 vCPU-hours."]}}